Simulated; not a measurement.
{"formula": "Zn4O3S", "space_group": "I-42m", "property": "Bader charges", "method": {"name": "r²SCAN, with Bader's analysis of the density", "program": "our DFT code", "known_error": "In our tests on over 100 crystals, our DFT code's and VASP's mean charges of an element differed by 0.01 e in the median, and by about 0.3 e at most, in perchlorates, where our DFT code's match a calculation with all the electrons."}, "notes": ["A Bader charge is not an oxidation state: in a salt it's usually smaller, and in an alloy it also counts how the atoms share the space.", "Our own script averages the atoms' charges, and gives any maximum of the density on a bond between two like atoms of a non-metal or metalloid to those atoms.", "The remaining notes are on the crystal's structure and ground state.", "The gap of an oxide of Zn, Cd, In or tetravalent Sn in r²SCAN is often half the real one."], "values": {"mean_charges_e": {"Zn": 1.2, "O": -1.27, "S": -0.98}, "mean_basin_volumes_Å3": {"Zn": 11.0, "O": 13.3, "S": 23.2}}, "structure": {"cell": {"a": 4.782, "c": 9.38}, "sites": [["Zn", "8i", 0.2231, 0.2231, 0.1367], ["O", "2a", 0, 0, 0], ["O", "4d", 0, 0.5, 0.25], ["S", "2b", 0, 0, 0.5]], "relaxed_in": "r²SCAN", "starting_structure": "a calculated one from the Open Quantum Materials Database"}, "ground_state": {"method": "r²SCAN", "program": "our DFT code", "energy_above_hull_meV_per_atom": 68, "magnetic_order": "none"}, "run_times": {"this_property": ["Our DFT code, r²SCAN single point with Bader charges (8 atoms, 400 k-points): 10 s on 4 vCPUs (AMD EPYC)."]}}